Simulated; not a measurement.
{"formula": "Cu2Ti3O8", "space_group": "C2/m", "property": "surface energy and band edges", "of": {"face": "(1 1 1)", "termination": "O, with CuTiO2 at 0.75 Å beneath it as cut"}, "method": {"name": "r²SCAN on a slab, with HSE06 for the band edges that are marked so", "program": "dft", "known_error": "Magnets with a gap are untested, and on ten faces of other crystals ionisation energies were on average 0.8 eV too low in r²SCAN and 0.4 eV off in HSE06, and up to 1.7 and 1.1 too low."}, "notes": ["The slab was started in the crystal's magnetic order, and no other was tried at the face.", "The moments are sizes, for each element's outermost atoms, however deep those lie. Each is within a sphere whose radius is about 0.4 of its atom's shortest bond, so a change in that bond at the face changes the value by that alone.", "The cut breaks 9.6 Ti–O (2.01 to 2.03 Å) and 4.8 Cu–O (1.99 Å) bonds per nm², for the two new faces together.", "The slab's atoms weren't shaken in DFT, so any distortion that orders the orbitals at the face may have been missed. In our tests with a U on six faces whose ions have a choice of orbitals, shaking lowered two surface energies, by 12 and 23%.", "The slab is bare and stoichiometric. A learned potential (PET-OMat) chose its cut and starting positions, from which r²SCAN relaxed it, with its middle held. A reconstruction may have been missed.", "The remaining notes are on the crystal's structure and ground state.", "r²SCAN can choose the wrong magnetic order, or give one to a crystal that really has none."], "caution": "The crystal's structure or ground state is in some doubt; see the notes after the results.", "structure": {"cell": {"a": 9.652, "b": 5.802, "c": 5.111, "beta": 99.85}, "sites": [["Cu", "4i", 0.2796, 0, 0.9474], ["Ti", "2a", 0, 0, 0], ["Ti", "4h", 0, 0.263, 0.5], ["O", "4i", 0.099, 0, 0.3549], ["O", "4i", 0.3956, 0, 0.62], ["O", "8j", 0.1223, 0.2313, 0.8633]], "relaxed_in": "r²SCAN", "starting_structure": "a calculated one from the Open Quantum Materials Database", "slab": {"atoms": 78, "thickness_A": 20.3, "surface_cell": {"a": 5.63, "b": 7.73, "gamma": 73.2}}}, "values": {"surface_energy_J_per_m2": 0.72, "ionisation_energy_eV": 6.77, "electron_affinity_eV": 5.61, "ionisation_energy_hse06_eV": 8.11, "electron_affinity_hse06_eV": 4.51, "gap_at_face_eV": 1.16, "tensile_surface_stress_averaged_over_directions_N_per_m": -0.8, "outer_atoms_move_out_from_slab_middle_A": {"O": 0.03}, "moment_within_spheres_of_topmost_atoms_μB": {"Cu": 0.64}, "their_moment_within_spheres_in_the_crystal_μB": {"Cu": 0.66}}, "ground_state": {"method": "r²SCAN", "program": "dft", "energy_above_hull_meV_per_atom": 92, "magnetic_order": "antiferromagnetic"}, "notes_on_the_results": {"notes": ["The remaining notes are on the crystal's structure and ground state.", "Without a U, the gap in r²SCAN of a compound with moments on an open d shell can be several times too narrow."]}, "run_times": {"this_property": ["The learned potential PET-OMat, first guess at the structure, which DFT may not use (13 atoms): 8 s on 4 vCPUs (Intel Xeon).", "The learned potential PET-OMat, screening and relaxations of candidate slabs, 4 runs: from 59 s (at most 96 atoms, 1 face) to 4.3 min (at most 96 atoms, 13 faces) on 16 vCPUs (Intel Xeon), summing to 8.8 min.", "r²SCAN relaxation in a fixed cell, 6 runs (spin-polarised, cell with vacuum): from 71 s (39 atoms, 12 k-points, 6 steps) to 3.4 min (78 atoms, 9 k-points, 7 steps) on 16 vCPUs (Intel Xeon), summing to 14 min.", "r²SCAN single point, 10 runs (spin-polarised): from 14 s (39 atoms, 12 k-points, cell with vacuum) to 3.5 min (65 atoms, 30 k-points, cell with vacuum) on 16 vCPUs, summing to 15 min.", "r²SCAN single point, 2 runs (13 atoms, spin-polarised): 40 s (80 k-points) and 46 s (96 k-points) on 4 vCPUs (Intel Xeon).", "r²SCAN single point with band energies, 3 runs (spin-polarised, cell with vacuum): from 1.7 min (65 atoms, 30 k-points, bands at 28 k-points) to 5.3 min (78 atoms, 12 k-points, bands at 29 k-points) on 16 vCPUs, summing to 11 min.", "r²SCAN single point with band energies (13 atoms, 50 k-points, bands at 1 k-point, spin-polarised): 17 s on 4 vCPUs (Intel Xeon).", "HSE06 single point with band energies (13 atoms, 50 k-points, bands at 4 k-points, spin-polarised): 35 s on 16 vCPUs (Intel Xeon).", "HSE06 single point, 3 runs (spin-polarised, cell with vacuum): from 1.9 min (52 atoms, 6 k-points) to 3.7 min (39 atoms, 9 k-points) on 16 vCPUs, summing to 7.7 min.", "Together these used 15 vCPU-hours.", "These runs were for 3 cuts of its faces together."]}}